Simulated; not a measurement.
{"formula": "Na2CdPd2O6", "space_group": "C2/m", "property": "spin–orbit splittings at the band edges", "method": {"name": "r²SCAN with spin–orbit coupling", "program": "dft", "known_error": "In our tests on 11 semiconductors with no atom heavier than tellurium, r²SCAN's split-off energies were typically 5% under the measured ones (in Carrier and Wei, arXiv:cond-mat/0403409), while its gaps are usually too narrow, and its spin splittings have had only one test against measurement (Sakano et al., arXiv:1205.3005)."}, "notes": ["The bands, and so the gap, were made self-consistent with spin–orbit coupling, with no atom moved.", "The crystal has an inversion, which with time reversal keeps every level twofold, so no band's spins are split.", "Coordinates of k are in the reciprocal axes of the conventional cell.", "The remaining notes are on the crystal's structure and ground state.", "The gap of an oxide of Zn, Cd, In or tetravalent Sn in r²SCAN is often half the real one."], "structure": {"cell": {"a": 5.339, "b": 9.506, "c": 5.7, "beta": 108.15}, "sites": [["Na", "4g", 0, 0.1618, 0], ["Cd", "2c", 0, 0, 0.5], ["Pd", "4h", 0, 0.3351, 0.5], ["O", "4i", 0.2945, 0, 0.2966], ["O", "8j", 0.2433, 0.1859, 0.7001]], "relaxed_in": "r²SCAN", "starting_structure": "a calculated one from the Alexandria database"}, "values": {"r²SCAN_gap_without_the_coupling_eV": 1.44, "r²SCAN_gap_with_the_coupling_eV": 1.44, "valence_top_at": "near k = (0.26, 1, −0.13)", "conduction_bottom_at": "near k = (0.7, 0, −0.37)", "valence_spin_splitting_meV": 0, "valence_spin_splitting_coefficient_α_eV_Å": 0, "conduction_spin_splitting_meV": 0, "conduction_spin_splitting_coefficient_α_eV_Å": 0}, "ground_state": {"method": "r²SCAN", "program": "dft", "energy_above_hull_meV_per_atom": 31, "magnetic_order": "none"}, "notes_on_the_results": {"notes": ["Without the coupling, neither edge is a threefold level that lies clear of the other bands, so no split-off energy is given."]}, "run_times": {"this_property": ["r²SCAN+SOC single point with band energies (11 atoms, 80 k-points, with a search for the band edges over many further k-points): 10 s on 16 vCPUs (Intel Xeon)."]}}